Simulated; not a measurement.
{"formula": "Sr2SnF8", "space_group": "C2/m", "property": "band gap under pressure", "method": {"name": "r²SCAN, from cells of slightly less and more volume with the shape and atoms relaxed, at 0 K", "program": "dft", "known_error": "In our tests of r²SCAN on nine mostly stiff crystals without moments, the gap's dE/d ln V was on average 1.0 eV from the measured one and its dE/dP 7 meV per GPa, though a soft crystal's error per GPa can be many times that."}, "notes": ["The slopes leave out spin–orbit coupling, which can change them.", "The remaining notes are on the crystal's structure and ground state.", "The gap of a halide in r²SCAN is typically 25 to 35% too narrow, by our tests."], "structure": {"cell": {"a": 10.153, "b": 7.664, "c": 4.724, "beta": 109.25}, "sites": [["Sr", "4i", 0.3398, 0, 0.6407], ["Sn", "2a", 0, 0, 0], ["F", "4i", 0.1185, 0, 0.7514], ["F", "4i", 0.4098, 0, 0.1911], ["F", "8j", 0.1285, 0.1781, 0.2549]], "relaxed_in": "r²SCAN", "starting_structure": "a calculated one from the Alexandria database"}, "values": {"gap_slope_with_pressure_meV_per_GPa": 35.6, "gap_slope_with_log_volume_eV": -2.14, "least_direct_gap_slope_with_log_volume_eV": -2.14, "hydrostatic_bulk_modulus_GPa": 59.9}, "ground_state": {"method": "r²SCAN", "program": "dft", "energy_above_hull_meV_per_atom": 8, "band_gap_eV": 5.47, "band_gap_with_spin_orbit_eV": 5.47, "magnetic_order": "none"}, "notes_on_the_results": {"notes": ["With 2% less and more volume (steps of 0.02 in ln V), and the shape and atoms relaxed, the pressure changes by +1.27 and −1.13 GPa, which is a bulk modulus of 59.9 GPa. Each 1% of volume changes a by 0.30%, b by 0.42% and c by 0.30%, and the angles too.", "The r²SCAN gap changes by +44 meV when squeezed and by −41 meV when stretched, so dE/d ln V is −2.14 eV and dE/dP is 35.6 meV per GPa.", "The gap stays direct, so the least direct gap has nearly the same slope."]}, "run_times": {"this_property": ["r²SCAN relaxation in a fixed cell, 7 runs (11 atoms, 224 k-points): from 11 s (3 steps) to 14 s (5 steps) on 16 vCPUs (AMD EPYC), summing to 86 s.", "r²SCAN single point with band energies, 3 runs (11 atoms, 60 k-points): from 15 s (bands at 70 k-points) to 16 s (bands at 67 k-points) on 4 vCPUs (AMD EPYC), summing to 47 s.", "Together these used 26 vCPU-minutes."]}}